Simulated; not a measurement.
{"formula": "Sr2AgGaN", "space_group": "P2_1/m", "property": "optical response and colour of a metal", "method": {"name": "r²SCAN", "program": "dft", "known_error": "In our tests on 21 metals, its reflectance near 633 nm missed the measured one by 4 percentage points in the median, but by 19 to 28 in copper, TiN and AuAl₂, and in an earlier test by 38 in VN."}, "notes": ["The spectrum is that of independent particles, without local fields or spin–orbit coupling. The free electrons' damping isn't calculated, but taken as 0.1 eV. The transitions between bands are smeared by 0.1 eV, and their lifetimes, which would smooth peaks and dips, are left out.", "A reflectance is a flat surface's at normal incidence, and the colour is that of its mirror reflection in daylight. They and ε are means over polarisations. The film is free-standing and has that mean ε, and the sunlight is AM1.5G. The sphere is far smaller than the wavelength, and a value for a range is a mean over photon energy. The dip is the lowest clear local minimum from 390 to 750 nm, and its place is only rough.", "r²SCAN puts the filled d bands of Ag too high, so any transitions from them begin too low, in a true metal by some tenths of an eV.", "The lowest plasmon is taken as the first energy at which ε₁ rises through zero with an ε₂ under 2, or under 5 if that zero is sharp. The strongest peak of energy loss can lie far higher. Over 8 eV ε₁ often grazes zero, so the plasmon can be many eV wide, and another zero could have counted. Its energy hasn't been tested against measurement."], "structure": {"cell": {"a": 7.482, "b": 4.029, "c": 8.655, "beta": 111.82}, "sites": [["Sr", "2e", 0.1781, 0.25, 0.3858], ["Sr", "2e", 0.1918, 0.25, 0.9664], ["Ag", "2e", 0.6706, 0.25, 0.2856], ["Ga", "2e", 0.5544, 0.25, 0.722], ["N", "2e", 0.8243, 0.25, 0.8288]], "relaxed_in": "r²SCAN", "starting_structure": "a calculated one from the Alexandria database"}, "values": {"unscreened_plasma_energy_of_free_electrons_eV": 3.1, "least_unscreened_plasma_energy_over_polarisations_eV": 1.71, "polarisation_of_plasmon_and_onset": "in the direction in which the crystal conducts best", "lowest_plasmon_eV": 10.78, "interband_onset_eV": null, "reflectance_percent": {"450 nm": 32, "550 nm": 38, "633 nm": 45, "650 nm": 45}, "permittivity_at_633_nm": {"ε1": 2.0, "ε2": 5.1}, "dip_in_reflectance": {"wavelength_nm": 490, "reflectance_percent": 29}, "interband_ε2": {"0.5 eV": 30, "0.75 eV": 25, "1 eV": 13, "1.25 eV": 8.0, "1.5 eV": 5.3, "2 eV": 5.2, "3 eV": 6.2, "5 eV": 4.3}, "colour_CIELAB": {"L*": 68, "a*": 7, "b*": 8, "C*": 11}, "sunlight_absorbed_by_an_opaque_piece_percent": 53, "daylight_through_a_10_nm_film_percent": 57, "width_of_hyperbolic_range_eV": 0.6, "absorption_of_a_small_sphere_in_water_um2_per_um3": {"400 to 700 nm": 31, "700 to 1350 nm": 9.7}, "mean_interband_ε2_from_800_to_2500_nm": 16}, "ground_state": {"method": "r²SCAN", "program": "dft", "energy_above_hull_meV_per_atom": 79, "magnetic_order": "none"}, "notes_on_the_results": {"notes": ["The free electrons' plasma energy is 3.10 eV (4.4 along b, 2.5 at 55° from c and 1.7 at 33° from a). The plasmon is given for light polarised in the direction in which the crystal conducts best. That polarisation's ε₁ first rises through zero at 2.50 eV, but with an ε₂ of 2.5 that is too damped to count as a plasmon. With such a loss a zero counts only if its width is under a fifth of its energy, and this one's width is 0.65 eV. The lowest zero that is sharp, or has little loss, is the plasmon at 10.78 eV.", "Up to 8 eV, the mean ε₂ of the transitions between bands has a local peak of 7.3 at 2.8 eV. For light polarised in the direction in which the crystal conducts best, the ε₂ of the transitions between bands is already over 1 at 0.3 eV, the lowest energy that is looked at, so no onset is given. A clear window, in which it stays under 1 just above the plasmon, is looked for only where the plasmon lies under 5 eV.", "At 633 nm, by axis, ε is −4.9 + 2.1i along b, 2.4 + 6.6i perpendicular to the ab plane and 8.6 + 6.8i along a. Depending on the polarisation, the reflectance runs from 29 to 75%, a contrast of 45 points by the unrounded values.", "Between 0.5 and 5 eV, a small sphere of it in water absorbs with its most prominent peak at 2.08 eV, where its cross-section for each volume is 44 μm² per μm³ and ε is −3.5 + 2.1i for the polarisation that absorbs most. By 5 eV that cross-section has risen further, to 61. The sphere's plasmon needs ε₁ near −3.5 and a small ε₂.", "From 1.55 eV to 2.15 eV the crystal is hyperbolic: ε₁ is negative for one polarisation and positive for another, and in both larger in size than ε₂. The loss matters least at 1.80 eV, where ε is −7.3 + 2.4i along b and 7.7 + 5.6i at 8° from a. Its lower end is set by the positive ε₁, and just beyond it ε is 5.4 + 5.4i along a. Its upper end is set by the positive ε₁, and just beyond it ε is 8.3 + 8.3i at 10° from a."]}, "run_times": {"this_property": ["r²SCAN single point with independent-particle optics (10 atoms, 240 k-points, 120-point k-mesh for the optics, 146 bands, k·p interpolation between the k-points): 2.1 min on 4 vCPUs (AMD EPYC)."]}}